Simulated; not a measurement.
{"formula": "Cr4GaAl", "space_group": "P4/mmm", "property": "magnetic ordering temperature, exchange couplings and magnons", "method": {"name": "r²SCAN linear response, with a classical Monte Carlo", "program": "The DFT code and UppASD 6.0.2"}, "notes": ["The spins are turned slightly, with all the electrons free to relax, and the energy is mapped on E = −Σ J e·e over pairs of unit vectors, so a positive J favours parallel spins.", "The Curie–Weiss temperature is much rougher than an ordering temperature, and can have the wrong sign where couplings compete.", "A coupling's neighbours are the number of such pairs that an atom of its first site has, on average.", "An element's sites are numbered as they come in the structure.", "The remaining notes are on the crystal's structure and ground state.", "r²SCAN can give a metal moments that are too large, or that the real one lacks, and can choose the wrong order."], "caution": "Some of these results are doubtful; see the notes after them.", "values": {"curie_temperature_K": 2110, "mean_field_temperature_K": 3130, "curie_weiss_temperature_K": -2690, "model_keeps_the_order": true, "magnon_bandwidth_meV": 681, "mean_spins_with_what_they_induce_μB": {"Cr1": 2.48, "Cr2": 2.52}, "chief_couplings": [{"pair": "Cr1–Cr2", "distance_Å": 2.52, "neighbours": 4, "spins": "opposed", "J_meV": -179.2}, {"pair": "Cr1–Cr2", "distance_Å": 4.9, "neighbours": 4, "spins": "opposed", "J_meV": -11.0}, {"pair": "Cr1–Cr2", "distance_Å": 4.9, "neighbours": 4, "spins": "opposed", "J_meV": -3.2}, {"pair": "Cr1–Cr1", "distance_Å": 3.02, "neighbours": 4, "spins": "parallel", "J_meV": -5.7}, {"pair": "Cr1–Cr1", "distance_Å": 3.07, "neighbours": 1, "spins": "parallel", "J_meV": -13.3}, {"pair": "Cr1–Cr1", "distance_Å": 4.27, "neighbours": 4, "spins": "parallel", "J_meV": 10.8}, {"pair": "Cr1–Cr1", "distance_Å": 4.31, "neighbours": 4, "spins": "parallel", "J_meV": 10.2}, {"pair": "Cr2–Cr2", "distance_Å": 3.02, "neighbours": 4, "spins": "parallel", "J_meV": -11.9}, {"pair": "Cr2–Cr2", "distance_Å": 3.06, "neighbours": 1, "spins": "parallel", "J_meV": 20.4}, {"pair": "Cr2–Cr2", "distance_Å": 4.3, "neighbours": 4, "spins": "parallel", "J_meV": 17.0}, {"pair": "Cr2–Cr2", "distance_Å": 6.04, "neighbours": 4, "spins": "parallel", "J_meV": 13.2}]}, "structure": {"cell": {"a": 3.02, "c": 8.821}, "sites": [["Cr", "2g", 0, 0, 0.3258], ["Cr", "2h", 0.5, 0.5, 0.1733], ["Ga", "1a", 0, 0, 0], ["Al", "1d", 0.5, 0.5, 0.5]], "relaxed_in": "r²SCAN", "starting_structure": "a calculated one from the Open Quantum Materials Database"}, "ground_state": {"method": "r²SCAN", "program": "dft", "energy_above_hull_meV_per_atom": null, "magnetic_order": "ferrimagnetic"}, "notes_on_the_results": {"notes": ["Its ordering temperature is far above any that has been measured, so it is probably much too high.", "In this calculation it is a metal.", "All of one atom's couplings add up to: Cr1 +805, Cr2 +813 meV. In such a sum each counts as positive where it favours this order. The model fades them out between 12 and 24 Å, and each sum is of the faded ones, though the chief couplings are given whole. In the model, parallel spins lie 752 meV per spin above this order, with the structure held.", "In the model this order is stable against every small turn, so no spiral, canting or other order lies lower.", "The magnons are from linear spin-wave theory without anisotropy, and long waves travel at 150 km/s in the fastest direction and 130 in the slowest. The higher magnons would be broadened by the electrons' spin flips.", "The response is on a k-mesh of 1,024 points, with a smearing of 0.1 eV.", "A metal's distant couplings converge slowly. In our test on 142 metals of up to 16 atoms, by the force theorem, a k-mesh 1.5 times as fine, with the couplings faded out by 36 Å, changed the mean-field temperature by a median 1%. It changed those stiffnesses and magnon speeds that we would give as values by a median 3%, and one in ten by over 14%, and it reversed the order's stability against small turns in 9 of the metals.", "The remaining notes are on the crystal's structure and ground state.", "The energy above the hull isn't given, since it didn't pass our checks."]}, "run_times": {"this_property": ["r²SCAN single point (6 atoms, 243 k-points, spin-polarised, light settings): 6 s on 4 vCPUs (AMD EPYC).", "r²SCAN single point with exchange couplings (6 atoms, 1,024 k-points, spin-polarised): 7.3 min on 4 vCPUs (Intel Xeon).", "UppASD, classical Heisenberg Monte Carlo temperature scan with the model's ground state and spin waves (4 spins and 5,820 couplings per cell, supercells of some thousands of spins): 11 min on 4 vCPUs (Intel Xeon).", "Together these used 73 vCPU-minutes."]}}